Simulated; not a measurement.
{"film": "amorphous In–Ga–Zn oxide (In:Ga:Zn = 1:3:2)", "defect": "an oxygen vacancy", "series": "Oxygen vacancies in amorphous In–Ga–Zn oxide (In:Ga:Zn = 1:3:2), from site to site", "method": "Plane-wave PAW DFT in our DFT code, at the one k-point (¼, ¼, ¼) and at the film's own fixed lattice. r²SCAN found the structures, with the middle of a smooth cutoff at 330 eV in the searches and then at 540 eV. HSE06, DD-PBE0 and HISS are single points at those structures, at 510 eV. DD-PBE0 has 1/ε∞ = 0.294 of exact exchange, by the film's calculated ε∞, and HISS is a double range-separated hybrid. An even number of electrons was relaxed without spin, and then tested for a lower magnetic state in r²SCAN, but in the hybrids only at saddles with a narrow gap. \"HSE06, relaxed\" is no single point, but has each structure converged again in HSE06. At each charge DFT relaxed starting structures about the site, and for a full shell that stayed there a learned potential proposed more. The lowest form at the site was taken, which needn't be the lowest in the cell. Where hops were searched, it then settled, step by step, into any lower minimum that it reaches with its electrons kept, either over less than 0.2 eV or, if that minimum is no hop away, by a way no higher than its lowest hop. Values are for the settled form unless they say otherwise. A vacancy lies at that O site of the perfect film which is left over when all O are matched to those by the least movement, so it can move while trapped electrons stay on some of the same metals. An ionised one often settles at another site, and its main level then includes that move. Annealing, which wasn't done, would let an ionised one find lower sites and the glass close up further about it, and so raise its levels. A formation energy has the Fermi level at the conduction edge, counts O from ½O₂ and H from ½H₂ at rest, and has Kumagai and Oba's correction for a charge's images. A level (q/q′) is the Fermi level at which those charges tie. Levels are counted from the same method's conduction edge in the perfect cell, with its atoms at rest, so a negative one is in the gap and a positive one in the band. That edge is at Γ, from a 2×2×2 mesh. Electrons that spread over more than a quarter of the atoms are the band's, and give no value. Atoms' shares and charges, lengths and harmonic wavenumbers are r²SCAN's. A free energy adds the ideal gas and three modes for each atom that comes or goes, and no other change in the film's vibrations or edges. To see whether the glass itself had relaxed, each full shell's form was undone, with any missing O put back in the best of up to 25 holes. A form one hop away wasn't, and may include such a gain. It's the end of one of the lowest few hops, and others may end lower. In, Ga and Zn count as bonded to O within 2.65, 2.35 and 2.5 Å, and to H within 2.45, 2.2 and 2.25. A bond to O is broken or made if it passes that by 0.15 Å on both sides. Coordinates are in Å from the O, the vacant site, the H or the middle of two H.", "film's_making": "The film is modelled by 8 cubic, periodic and stoichiometric cells of 168 atoms, with no surface and no hydrogen of their own. A learned potential cooled each from a melt, at 10 K/ps from 1,900 to 700 K, at no pressure. r²SCAN relaxed the cells to zero pressure, though a cube keeps a shear stress of about 1 GPa, and aged them: it put a vacancy (neutral, and +2) or a proton at each O, or a hydride beside each metal atom, relaxed, undid that and relaxed again, and kept any form that was over 0.04 eV lower with no O–O or metal–metal bond. A wider search can still find lower ones. A sputtered or ALD film isn't made so, and its structure may differ.", "known_errors": "At 34 sites r²SCAN's search was repeated with twice the effort and another seed. Of their 60 forms, 49 kept their energy within 0.05 eV. Seven came out lower, by up to 0.4 eV (about 30% of r²SCAN's gap), and four higher, by up to 0.75. Forms in five compositions were relaxed again in cells eight times as large, in r²SCAN at the lower cutoff and with no new search. Some bare vacancies then gave their electrons to the band, and fell by 0.4 to 1.5 eV (30% of r²SCAN's gap or more), so the small cell can hold forms that a film wouldn't. They were all three neutral ones whose filled level lay within 0.3 eV of the conduction edge, three of 13 from there to 0.7, and seven of nine at +1 within 0.6, but none of 13 deeper forms. With electrons kept at the defect, 39 levels moved by 0.05 eV (root mean square; 4% of that gap), and 81 formation energies by 0.06, but 20 others, in which more than five atoms move over 0.5 Å, by 0.18 (15%). At the same structures, 16 r²SCAN levels differed in VASP by 0.04 eV, and 40 formation energies by 0.07 (root mean squares; 3 and 5% of the gap). From each method's conduction edge, 29 levels lay on average 0.57 eV higher in r²SCAN than in the RPA with G₀W₀'s edge, and 0.40 higher in HSE06 (19 and 14% of G₀W₀'s gap). DD-PBE0's and HISS's differed from the RPA's by 2 and 5% of it (root mean squares), though their gaps are 17% wider. Where the ionised vacancy barely stays at its site, how far it settles depends on the search. ", "lab_check": "We found no measured thermodynamic level or formation energy of this defect in an amorphous film, so those and their trends with composition are unchecked. In crystalline ZnO, each method makes the vacancy deep, with no stable +1 charge, as is observed. Its filled level's depth there was 32% (1.0 eV) less than its absorption peak's energy in HSE06, which misses our bar of 0.8 eV, and 9 to 11% less in DD-PBE0 and HISS. With no bar set, 53 neutral vacancies' filled levels in amorphous InGaZnO₄ were compared with the mean optical depths of states in two sorts of transistor, which were put down to vacancies only by comparison with DFT. On average HSE06's were 17 and 31% too shallow, DD-PBE0's 36 and 13% too deep, and HISS's within 15%. HSE06's gap of amorphous InGaZnO₄ is 21% under measured ones, and DD-PBE0's and HISS's are 8 to 9% over.", "cell": {"atoms": "In12 Ga36 Zn24 O96", "side_Å": 12.84, "film's_density_g/cm³": 5.48}, "site": "cell 8, site 146 (In2GaZn), an O that was chosen at random, apart from its cell's others", "that_O_in_the_perfect_film": {"its_metals_(and_how_many_O_each_has)": "Ga at 1.94 Å (4 O), Zn at 1.99 Å (4 O), In at 2.22 Å (6 O), In at 2.24 Å (5 O)", "Bader_charge_e": -1.29, "electron's_potential_energy_over_the_mean_at_O_eV": -0.18, "atoms_within_3.5_Å_xyz": "O 0.00 0.00 0.00; Ga 0.17 1.92 -0.25; Zn 0.09 -1.30 -1.50; In -2.14 0.09 0.56; In 1.68 -0.31 1.45; O 0.26 1.69 -2.11; O -1.62 2.22 0.40; O 2.71 0.78 -0.05; O -1.44 -0.62 2.38; O 1.67 -2.33 0.78; O 1.38 1.42 2.48; O -0.89 -0.61 -3.02; O -2.75 -1.60 -0.70; Zn 2.86 0.00 -1.69; Ga -1.43 1.17 -2.79; O -2.83 0.85 -1.62"}, "cell's_gap_eV": {"r²SCAN": 1.59, "HSE06": 2.72, "DD-PBE0": 3.86, "HISS": 3.68, "HSE06, relaxed": 2.79}, "calculated_static_permittivity_in_the_correction": 11.3, "charges": [{"charge": "+2", "starting_structures": "30, of which 4 went to another place or bonding", "film's_change": {"furthest_move": "Ga by 1.04 Å", "move_over_0.5_Å": "1 Ga and 1 O", "bonds_broken": "1 In–O", "bonds_made": "1 Ga–O and 2 Zn–O"}, "atoms_within_3.5_Å_xyz": "O 1.02 -1.78 0.35; Zn 0.36 -1.57 -1.54; In -2.22 0.22 0.52; In 1.69 -0.19 1.54; O 0.36 1.61 -1.96; O -1.34 -0.46 2.27; O -1.49 2.31 0.29; O 2.67 0.75 -0.03; Ga 0.06 2.87 -0.65; O -0.71 -0.69 -2.87; O -2.70 -1.56 -0.67; Ga -1.31 1.06 -2.73; O 1.37 1.51 2.56; O -2.77 0.85 -1.59; Zn 2.92 -0.10 -1.62", "formation_energy_eV": {"r²SCAN": 4.46, "HSE06": 4.75, "DD-PBE0": 5.79, "HISS": 5.95, "HSE06, relaxed": 4.78}, "of_which_the_images'_correction_in_r²SCAN_eV": 0.52, "a_lower_form_one_hop_away": {"hop": "the vacancy moves", "barrier_in_r²SCAN_eV": 0.28, "formation_energy_eV": {"r²SCAN": 3.4, "HSE06": 3.71, "DD-PBE0": 4.72, "HISS": 4.78, "HSE06, relaxed": 3.76}}}, {"charge": "+1", "starting_structures": "7, of which 2 gave electrons to the conduction band", "trapped_electrons": {"of_the_highest_filled_level": "In with 5 O has 19% (and gains 0.34 e), Zn with 3 O has 19% (and gains 0.25 e)", "closest_of_those_metals": "In–Zn at 2.93 Å, against 3.34 in the perfect film"}, "film's_change": {"furthest_move": "Ga by 1.10 Å", "move_over_0.5_Å": "1 Ga, 1 Zn and 1 O", "bonds_broken": "1 Zn–O", "bonds_made": "2 Ga–O and 2 Zn–O"}, "trapped_electrons'_Kohn–Sham_level_eV": {"r²SCAN": -0.76, "HSE06": -1.29, "DD-PBE0": -2.27, "HISS": -1.79, "HSE06, relaxed": -1.37}, "formation_energy_eV": {"r²SCAN": 4.41, "HSE06": 4.5, "DD-PBE0": 5.08, "HISS": 5.35, "HSE06, relaxed": 4.52}, "of_which_the_images'_correction_in_r²SCAN_eV": 0.15}, {"charge": "0", "starting_structures": "35", "trapped_electrons": {"of_the_highest_filled_level": "In with 3 O has 22% (and gains 0.71 e), Zn with 3 O has 21% (and gains 0.44 e)", "closest_of_those_metals": "In–Zn at 2.59 Å, against 3.34 in the perfect film"}, "film's_change": {"furthest_move": "Ga by 1.38 Å", "move_over_0.5_Å": "1 Ga, 1 Zn, 2 O and 1 In", "bonds_broken": "1 In–O and 1 Zn–O", "bonds_made": "2 Ga–O and 2 Zn–O"}, "atoms_within_3.5_Å_xyz": "In -1.69 0.30 0.61; Zn -0.73 -1.34 -1.15; In 1.73 -0.35 1.53; O 0.25 1.77 -2.04; O -1.24 -0.44 2.51; O 2.80 0.52 -0.01; O -1.55 2.47 0.29; O 1.21 1.44 2.35; O 1.67 -2.39 0.91; O -0.79 -0.66 -2.97; Zn 2.74 -0.36 -1.58; Ga -0.20 3.12 -0.84; Ga -1.35 1.06 -2.81; O -0.05 -3.18 -1.31; O -2.86 0.87 -1.78", "trapped_electrons'_Kohn–Sham_level_eV": {"r²SCAN": -0.92, "HSE06": -1.55, "DD-PBE0": -2.53, "HISS": -2.07, "HSE06, relaxed": -1.56}, "formation_energy_eV": {"r²SCAN": 3.99, "HSE06": 3.76, "DD-PBE0": 3.85, "HISS": 4.22, "HSE06, relaxed": 3.74}, "a_lower_form_one_hop_away": {"hop": "the vacancy moves", "barrier_in_r²SCAN_eV": 0.76, "formation_energy_eV": {"r²SCAN": 3.05, "HSE06": 2.86, "DD-PBE0": 2.94, "HISS": 3.27, "HSE06, relaxed": 2.86}}}], "level_(+2/0)_from_the_conduction_edge_eV": {"r²SCAN": -0.24, "HSE06": -0.5, "DD-PBE0": -0.97, "HISS": -0.86, "HSE06, relaxed": -0.52}, "that_level_with_the_lower_forms_one_hop_away_eV": {"r²SCAN": -0.18, "HSE06": -0.43, "DD-PBE0": -0.89, "HISS": -0.75, "HSE06, relaxed": -0.45}, "stable_charge_at_the_conduction_edge,_before_any_hop": {"r²SCAN": "0", "HSE06": "0", "DD-PBE0": "0", "HISS": "0", "HSE06, relaxed": "0"}, "those_methods_agree_on_it": true, "levels_with_every_charge_at_the_chosen_site_eV": {"(+2/+1)": {"r²SCAN": -0.05, "HSE06": -0.25, "DD-PBE0": -0.72, "HISS": -0.6, "HSE06, relaxed": -0.26}, "(+1/0)": {"r²SCAN": -0.43, "HSE06": -0.75, "DD-PBE0": -1.23, "HISS": -1.13, "HSE06, relaxed": -0.78}}, "correlation_energy_U_there,_the_second_electron's_level_less_the_first's_eV": {"r²SCAN": -0.38, "HSE06": -0.5, "DD-PBE0": -0.51, "HISS": -0.53, "HSE06, relaxed": -0.51}, "notes": ["At charge 0, the film doesn't go back once the defect is undone, but in r²SCAN stays 0.38 eV over where it began."], "note_on_the_runs": "A run of rough relaxations has up to four, with the time of all and the steps of the longest.", "run_times": ["rough r²SCAN relaxations of a search, in our DFT code, 29 runs (167 to 168 atoms): 57 to 704 s each on 8 vCPUs (AMD EPYC, Intel Xeon).", "relaxations with a learned potential, and not DFT, 2 runs (167 atoms): 6 to 9 s each on one shared H100.", "r²SCAN relaxation and single point, in our DFT code, 5 runs (167 to 168 atoms): 182 to 309 s each on 8 vCPUs (AMD EPYC).", "single points in HSE06, DD-PBE0, HISS, with the search for lower states, in our DFT code, 4 runs (167 to 168 atoms): 42 to 151 s each on one H200.", "HSE06 relaxation and single point, in our DFT code, 4 runs (167 to 168 atoms): 20 to 63 s each on one H200.", "rough r²SCAN relaxations of a search, in our DFT code, 4 runs (167 atoms): 231 to 487 s each on 4 vCPUs (AMD EPYC, Intel Xeon).", "the molecule O₂ in each method, in our DFT code (2 atoms): 68 s on one H200.", "r²SCAN force constants by finite differences, in our DFT code (168 atoms): 237 s on 8 vCPUs (AMD EPYC).", "single points in r²SCAN, HSE06, DD-PBE0, HISS, with the search for lower states, in our DFT code (168 atoms): 141 s on one H200.", "single points in HSE06, with the search for lower states, in our DFT code (168 atoms): 35 s on one H200."]}